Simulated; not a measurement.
{"formula": "LaMg2Sb2", "space_group": "Cmcm", "property": "band gap", "method": {"name": "HSE06, without phonons or spin–orbit coupling, but for the values that name the coupling", "program": "dft", "known_error": "In our tests HSE06 closed several narrow gaps, of up to 0.3 eV, and an optical one of 0.75 eV. A zero can also be false where the real crystal has a lower symmetry."}, "values": {"band_gap_eV": 0.0, "band_gap_with_spin_orbit_eV": 0.0}, "structure": {"cell": {"a": 4.416, "b": 27.549, "c": 4.391}, "sites": [["La", "4c", 0, 0.1587, 0.25], ["Mg", "4c", 0, 0.5432, 0.25], ["Mg", "4c", 0, 0.9594, 0.25], ["Sb", "4c", 0, 0.3845, 0.25], ["Sb", "4c", 0, 0.75, 0.25]], "relaxed_in": "r²SCAN+rVV10", "starting_structure": "a calculated one from the Alexandria database"}, "ground_state": {"method": "r²SCAN+rVV10", "program": "dft", "energy_above_hull_meV_per_atom": 114, "band_gap_eV": 0.0, "band_gap_with_spin_orbit_eV": 0.0, "magnetic_order": "none"}, "notes_on_the_results": {"notes": ["When HSE06 is made self-consistent with spin–orbit coupling, there is still no gap.", "The remaining notes are on the crystal's structure and ground state.", "The crystal lies 114 meV per atom above another structure of this formula, one from Alexandria in space group P-3m1."]}, "run_times": {"this_property": ["HSE06 single point with band energies (10 atoms, 54 k-points, bands at 9 k-points): 59 s on 16 vCPUs (Intel Xeon).", "r²SCAN+SOC single point with band energies (10 atoms, 112 k-points, with a search for the band edges over many further k-points): 55 s on 16 vCPUs (Intel Xeon).", "HSE06+SOC single point with band energies (10 atoms, 54 k-points, bands at 1 k-point): 3.5 min on 32 vCPUs (Intel Xeon).", "r²SCAN single point, 2 runs (10 atoms): 8 s (30 k-points) and 29 s (324 k-points) on 4 vCPUs (Intel Xeon).", "r²SCAN single point with band energies (10 atoms, 168 k-points, bands at 168 k-points): 14 s on 16 vCPUs (Intel Xeon).", "Together these used 2.5 vCPU-hours."]}}